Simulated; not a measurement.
{"formula": "NaAgCoBr4", "space_group": "I-4", "property": "electric field gradients and quadrupole couplings", "method": {"name": "r²SCAN+U+rVV10 (U = 2.3 eV on Co)", "program": "dft", "known_error": "In our tests on 74 crystals, none a known magnet or with a U, 83 quadrupole couplings lay typically 10% from the measured ones, but small ones can be far off, and in four salts with nearly degenerate d orbitals Fe's Mössbauer splittings were mostly 1.6 to 3 times too large."}, "notes": ["The gradients are for atoms at rest. Vzz is the tensor's principal value of largest size. A coupling is the size of eQVzz/h, for the isotope's tabulated quadrupole moment Q (Stone, IAEA, INDC(NDS)-0833, 2021).", "The gradients are those of the magnetic state, whose order, uneven filling of the orbitals or slight distortion can give a site a gradient or an asymmetry that the structure's symmetry forbids. Where it makes a site's atoms differ, the largest is given. An NQR line leaves out the hyperfine field of that order, which would split it.", "The remaining notes are on the crystal's structure and ground state.", "In our tests on five chlorides and bromides, the gap in r²SCAN with a U was up to 1.5 eV too narrow.", "r²SCAN+U+rVV10 can choose the wrong magnetic order, or give one to a crystal that really has none."], "caution": "Some of these results are doubtful; see the notes after them.", "values": {"sites": {"Na": {"Vzz_1e21_V_per_m2": 0.65, "asymmetry": 0.0, "isotope": "23Na", "quadrupole_coupling_size_MHz": 1.65, "highest_NQR_line_MHz": 0.823}, "Ag": {"Vzz_1e21_V_per_m2": 4.54, "asymmetry": 0.0}, "Co": {"Vzz_1e21_V_per_m2": 8.0, "asymmetry": 0.0, "isotope": "59Co", "quadrupole_coupling_size_MHz": 81.3, "highest_NQR_line_MHz": 17.4}, "Br": {"Vzz_1e21_V_per_m2": 13.8, "asymmetry": 0.94, "Vzz_axis": "at 12° to its shortest bond (to Co)", "isotope": "79Br", "quadrupole_coupling_size_MHz": 103, "highest_NQR_line_MHz": 58.7}}}, "structure": {"cell": {"a": 6.915, "c": 8.651}, "sites": [["Na", "2a", 0, 0, 0], ["Ag", "2b", 0, 0, 0.5], ["Co", "2c", 0, 0.5, 0.25], ["Br", "8g", 0.2233, 0.2604, 0.3538]], "relaxed_in": "r²SCAN+U+rVV10 (U = 2.3 eV on Co)", "starting_structure": "a calculated one from the Alexandria database"}, "ground_state": {"method": "r²SCAN+U+rVV10", "program": "dft", "energy_above_hull_meV_per_atom": 81, "magnetic_order": "ferromagnetic", "kind_of_order_is_decided_in_this_method": false}, "notes_on_the_results": {"notes": ["By Löwdin's projections, Br's p orbital along the axis of Vzz holds 1.79 electrons, and the two across it 1.91 each on average. These counts move charge from anions to cations, so they compare only between sites with like neighbours, and to about 0.03 electron. In our tests an imbalance of under 0.2 electron followed the gradient poorly.", "Where the asymmetry is near 1, Vzz's sign and axis say little.", "The remaining notes are on the crystal's structure and ground state.", "The crystal's relaxation moved far from the starting structure.", "The magnetic order is undecided, since the lowest states are too close to rank with confidence.", "The gap depends on the order: in r²SCAN+U+rVV10 and on the same k-points, another state, with opposed spins and no net moment, has a gap that is 0.06 eV wider.", "The electrons with a U may settle in several states, and this is the lowest that a search found in this cell."]}, "run_times": {"this_property": ["r²SCAN+U+rVV10 single point with electric field gradients (7 atoms, 192 k-points, spin-polarised): 88 s on 4 vCPUs (Intel Xeon).", "r²SCAN+U+rVV10 single point (7 atoms, 192 k-points, spin-polarised): 2.5 min on 4 vCPUs (Intel Xeon).", "Together these used 16 vCPU-minutes."]}}